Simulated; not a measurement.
{"film": "Rh", "face": "Rh(111)", "precursor": "Rh(C2H4)2Cp", "co_reactants": ["O2", "CH3OH"], "abbreviations": {"CpH": "cyclopentadiene, C5H6", "Cp": "cyclopentadienyl, C5H5"}, "about": "A calculated cycle of thermal atomic layer deposition (ALD), in growth on one face of the film itself, so it says nothing of nucleation on another material. Its values are calculated, and use a measurement only where they say so. The precursor and the process may never have been tried, and volatility wasn't calculated. * marks an adsorbed species, (g) a gas and (s) a solid. Formulas show which atoms are joined, and no multiple bonds.", "caveat": "In rev-vdW-DF2's tests of this slab with Cl, CO and an adatom, a finer k-mesh than the energies' moved an energy of adsorption by up to 0.01 eV (0.6%), a wider cell (where the site was the same) by 0.04 eV (2.1%), and more held layers by 0.06 eV (3.0%), where the percentages are of those energies' mean size. The clean slab has no moment in rev-vdW-DF2, but r²SCAN+rVV10 has a magnetic state that is 3 meV an atom lower, which isn't used.", "series": ["Thermal ALD on Rh(111) with O2 and then CH3OH, in which the metal's precursor changes", "Thermal ALD on Rh(111) from Rh(C2H4)2Cp, in which the co-reactant changes", "Thermal ALD from Rh(C2H4)2Cp and O2 and then CH3OH, in which the film or its face changes"], "conditions": "Rh(C2H4)2Cp at 10 Pa for 2 s, then O2 at 100 Pa for 10 s, then CH3OH at 100 Pa for 10 s, each followed by 5 s in vacuum.", "method": {"slab": "The slab was cut from the crystal at rev-vdW-DF2's lattice (a = 3.811 Å), and is 6.6 Å thick, with its lowest 50% of atoms held.", "dft": "Plane-wave PAW DFT in our DFT code. Each adsorbed fragment and each step was calculated alone on a slab about 11 to 14 Å wide. Learned potentials proposed poses and paths, and rev-vdW-DF2 gave the structures and the adsorbates' harmonic vibrations. r²SCAN+rVV10, optB88-vdW and RPBE are single points on those. optB88-vdW is close kin to rev-vdW-DF2, so their agreement shows little. RPBE has no dispersion, and can leave a molecule unbound on those structures, which acts as a false barrier to its landing, so its kinetics means little for bulky precursors.", "network": "The steps were listed by rule: the loss of each ligand, the scissions of small fragments, chosen transfers of H and of ligands, and the ways to volatile products. A step outside that list may be faster. A metal complex or silane that any of our cycles doses is taken only in the pose in which it lands, even where a step makes it on the face. Some have a form that is lower by 0.2 to about 2 eV, so such a step can be far too slow. A larger ligand breaks down only by the one or two routes that a rough search with the learned potential PET-MAD found easiest, and takes H in one order. That choice matters: for one Ru precursor, adding other cycles' carbon fragments cut the growth 7 to 600 times, and the precursor's own deposition thousands of times.", "rates": "Harmonic transition-state theory, on the adsorbates' own modes less a saddle's lowest, with those under 50 cm⁻¹ raised to that, and ideal gases with their full entropy. There's no tunnelling, and equivalent paths count once. Diffusion and a molecule's landing in its adsorbed state are assumed to have no barrier. An atom joins or leaves a solid, with no barrier, as a bare adatom. On a flat face a lone one usually lies well above the solid, so the last ligand may leave more easily at a real step or island. A metal atom can also do so with one of the face's O, as at a kink, and in a further run with one halogen. Either can give etching, which may or may not be real. Where DFT's layers of a compound film's own elements, or of Al or Zn, gather into islands, atoms also pass straight between those and the solids, which can speed etching as well as growth, though a step's values are a lone adatom's. Other atoms first have to leave theirs.", "simulation": "Our own mean-field rate equations, with 15 sites a nm² and nothing fitted to measurements, ran from the clean face for up to 100 cycles. Residues can go on building up for thousands, so even a growth that isn't marked as still changing may later fall, or stop. By-products never return, one with a metal, Si or B but no C or H leaves no faster than its vapour pressure in that functional allows (where it isn't also a reactant, and the calculated solids and 100 Pa of O2 can make it up; RPBE's is often many powers of ten above the others', and can give false etching), and the face keeps its structure. In a cycle, residues stay on top and block the face, and a solid that their chemical potentials favour is only noted. The precursor was also run by itself, on the steps that all its cycles on this face share, and once more with its metal's carbides, nitrides, oxides and phosphides free to grow and one atomic layer of the film within reach. Any carbon of its own can also become graphite, with no barrier, in a third such run, and in no other. In those three its own O, and its N except on a nitride, are crowded as its other fragments are. No other solid has a surface of its own, so the model can miss the growth of an oxide that ends a real window. The cycles ended sooner only where they repeated exactly, or were very slow to integrate. Any others are marked as still changing if their deposit varied by over 5% plus 0.005 atoms a nm² in the last 30, unless they swing. A swing's mean can depend on the time steps. Bare foreign adatoms that are under 1e-20 a site name no solid, unless the face also holds islands of them, or bare carbon chains.", "crowding": "A fragment's binding weakens as in DFT's layers of it, or of one with the same two or more atoms other than H, and steeply beyond the densest, which a small cell can make too sharp for a large ligand. Any other, and NH3, is raised by the layer's spreading pressure times its van der Waals footprint, and if it's volatile by at most its binding. Any attraction in DFT's layers is left out, unless single atoms gather into islands. A gas with a calculated vapour pressure counts as volatile above 1e-4 Pa, a sharp switch that can itself start or stop the growth. Only this cycle's own layers lend their curves, so another cycle on this face may crowd the same fragment differently. A molecule that may lie on top of the layer takes almost no room, so one that evaporates slowly can pile up past a layer. A metal complex's saddle is raised as its reactants are, and any other by the mean of its two sides. There are no hydrogen bonds between unlike species, so NH3 and H2O are hindered too much. In 5678 of our rev-vdW-DF2 calculations of a fragment or a saddle in a layer of another, made after this rule was chosen, the mean rise was 0.52 eV, and 0.80 eV by this rule, whose mean error was 0.50 eV (77% of the rises' mean size). 40% of those layers were of O, CO, Cl or F, and 75% on pure metals. A full layer can jam, since a step's products need their whole size in it, which can give a false lack of growth. Growth can be very sensitive to those sizes: making one residue 7% smaller cut one cycle's a hundredfold, and giving fragments that differ only in H their own sizes, in place of one, moved some onsets by over 200 K, in several functionals alike. The model also assumes that H crowds only H, that bare metal atoms crowd only each other, that a co-reactant's own O, N, halogen, Si, B, Al or Zn species crowd only each other (but for O beside a halide or oxide precursor), and that all the rest crowd each other. In DFT's layers those groups do crowd each other. The assumption stands in for a real layer's defects and for reactions on top of it, so the groups' amounts can add up to more than a real face holds. One further run has a single group. Where a layer was calculated in two cells, and its lone fragment binds more strongly in the wider one than in the narrower, that gain is left out, as is any smaller repulsion."}, "checks_against_measurements": ["This model missed our pass mark against published processes (70% of each outcome right, and temperatures within 50 K, better than guessing their median and 75% in order). So did an earlier version, whose cases guided its changes. It ran at its own doses, on flat faces, and is fitted to no case, but wasn't built blind to any. Growth counted, self-limited or not, at any temperature that the paper tried, unless one foreign solid stayed favoured. The figures are rev-vdW-DF2's. Its new cases are too few for a pass. Of 6 processes that grew the metal, it grew it in 3, but all of those are just old cases with one more dose. In 6 that grew an oxide or a nitride, it grew no metal, but nothing else either. For 7 precursors, its temperatures of decomposition were a mean 219 K from the published ones (42% of the absolute temperature; +162 K with its sign), or 120 K (23%; +40 K) if their carbon can become graphite, against 85 K for guessing their median. Many of the published ones are only upper bounds, and one is disputed. On the old cases, which are no test of the changes, it grew the metal in 19 of the 24 that did (RPBE in 4, and rev-vdW-DF2 in 2 if every adsorbate crowds every other), and wrongly in 3 of the 11 that didn't. It was off by 78 K (16%; +58 K) in 18 lowest reported temperatures of growth, against 47 K for guessing, and by 267 K (50%; +255 K) in 8 of decomposition, or 126 K (24%; +37 K) with graphite, against 86 K. Temperatures outside 50 to 650 °C count as those ends, and without graphite 9 of the 15 precursors didn't decompose below 650 °C. Most of the processes that grew the metal burn the ligands of Ru, Rh or Ir, and none confirms the model's growth from a chloride, or of a silicide or an aluminide.", "Against the tabulated enthalpies of 26 whole reactions of 12 precursors (halides, carbonyls and RuO₄), for each molecule of precursor, the mean absolute error was 1.57 eV (47% of the mean size) in rev-vdW-DF2, 1.59 (47%) in r²SCAN+rVV10, 1.94 (57%) in optB88-vdW and 1.76 (52%) in RPBE. Every one was too far uphill in every method, so the methods' spread doesn't show this error. VASP repeated three of them in all but RPBE, and was a further 0.05 to 0.36 eV uphill (2% to 13% of the error). In rev-vdW-DF2, 93 differences between them of over 0.3 eV (5.1 on average) were 15% off, and 95% had the right sign. So rev-vdW-DF2 missed our pass mark (0.5 eV and 15%). For 3 that burn two precursors' ligands, the mean absolute error was 5.53 eV (8.9% of the mean size) in rev-vdW-DF2, 4.46 (7.1%) in r²SCAN+rVV10, 5.67 (9.1%) in optB88-vdW and 4.88 (7.8%) in RPBE. So rev-vdW-DF2 missed our pass mark (the same).", "Against 15 barriers of small molecules on Ru, Rh, Ir and NiAl, derived from measurements (three are those of functionals that match molecular beams, one of them RPBE), the mean absolute error was 0.41 eV (46% of the mean size) in rev-vdW-DF2, 0.50 (55%) in r²SCAN+rVV10, 0.35 (39%) in optB88-vdW and 0.16 (18%) in RPBE. On average rev-vdW-DF2 put the 7 from the gas 0.56 eV (77%) too low, the 5 splittings on the surface 0.29 eV (31%) too low and the 3 recombinations 0.28 eV (22%) too high. In rev-vdW-DF2, 29 differences between them of over 0.2 eV (0.87 on average) were 58% off, and 86% had the right sign. So rev-vdW-DF2 missed our pass mark (0.2 eV and 25%, with differences under 50% off and 85% right in sign). RPBE met it. Trends between faces are barely tested. No measured case had a halogen, a precursor or a large ligand, or was on Mo or a silicide.", "Against 9 binding energies of H, O and small molecules on Ru, Rh and Ir, derived from measurements, the mean absolute error was 0.33 eV (29% of the mean size) in rev-vdW-DF2, 0.49 (43%) in r²SCAN+rVV10, 0.33 (29%) in optB88-vdW and 0.29 (25%) in RPBE. In rev-vdW-DF2, all of them were too strong. RPBE's error is mostly that of NH₃ and two alkanes, which it binds too weakly or not at all. In rev-vdW-DF2, 7 differences between them of over 0.2 eV (0.61 on average) were 25% off, and 100% had the right sign. So rev-vdW-DF2 missed our pass mark (0.2 eV and 25%, with differences under 50% off and 85% right in sign). Trends between faces are barely tested. No measured case had a halogen, a precursor or a large ligand, or was on Mo or a compound."], "this_network": {"fragments": 79, "steps": {"with a saddle": 137, "with an estimated top": 5, "left out for want of a value": 1}, "layers": 13, "left_out": ["CH2* + O* → CH* + OH*"]}, "how_steps_are_given": "Each functional's list is the reaction energy and the barrier (electronic, in eV), and log10 of the rate constant per second at 200, 300 and 400 °C. All are for the bare face, and count from reactants that lie apart, so crowding changes them. A rate is the constant times each reactant's coverage, and a landing's is for one site at its dose's pressure. The bonds and the prefactor are rev-vdW-DF2's, and the prefactor goes with the electronic barrier at 300 °C. The lists of fastest steps rank only scissions, chosen transfers and desorption, and not additions or most other reverse steps, which may be faster.", "cycle": {"simulation": "rev-vdW-DF2's at 275 °C", "outcome": "self-limited growth", "its last cycle's balance for each Rh atom, to two figures, without traces but with side reactions, which an endless supply of gas can make huge": "Rh(C2H4)2Cp(g) + 14 CH3OH(g) + 9.1 O2(g) → Rh(s) + 1.6 C2H4(g) + 9 CO2(g) + 11 CO(g) + 28 H2(g) + 3.3 H2O(g)", "route": "One closed route along that cycle's net flows, for one unit of Rh. Others run beside it, so its net reaction needn't be the balance. On balance this route takes up no CH3OH.", "net": {"reaction": "Rh(C2H4)2Cp(g) + 9 O2(g) → Rh(s) + 9 CO2(g) + 13/2 H2(g)", "electronic energy, and free energy at 200, 300 and 400 °C with each gas at 1 bar, in eV": {"rev-vdW-DF2": [-36.2, -39.87, -40.45, -41.06], "r²SCAN+rVV10": [-35.31, -38.98, -39.56, -40.16], "optB88-vdW": [-36.44, -40.11, -40.69, -41.3], "RPBE": [-35.68, -39.35, -39.93, -40.54]}, "agreement": "The functionals agree on the sign at 300 °C, where they differ by up to 1.13 eV, or 3% of its mean size.", "by_other_methods": {"about": "Enthalpy at 298 K, partly from measurement. The gases and the solid's free atoms are in each method, in Gaussians, with rev-vdW-DF2's vibrations. The atoms condense by their elements' measured enthalpies of sublimation (CRC Handbook, 2000), and a compound forms from its elements in rev-vdW-DF2. It has no spin–orbit coupling, whose lowering of a heavy atom would put deposition further downhill. No rate or simulation uses it. Against the tabulated enthalpies of 12 reductions of gaseous halides and oxides by H₂, the mean absolute error was 0.46 eV (20% of the mean size) in ωB97M-V, 0.55 (23%) in ωB97M(2) and 0.35 (15%) in CCSD(T). So ωB97M-V missed our pass mark (0.5 eV and 15%). On the 26 reactions by which the slabs' methods were checked, the mean absolute error was 0.72 eV (21% of the mean size) in ωB97M-V, 0.85 (25%) in ωB97M(2) and 0.32 (9.4%) in CCSD(T). On the 3 that burn ligands, the mean absolute error was 1.68 eV (2.7% of the mean size) in ωB97M-V, 1.68 (2.7%) in ωB97M(2) and 0.32 (2.1%) in CCSD(T) (on the 1 that gave a value). No scored case had Rh or Ir.", "enthalpy_at_25_°C_eV": {"CCSD(T)": -38.65, "ωB97M-V": -38.38, "ωB97M(2)": -38.1}}}, "doses": [{"dose": "Rh(C2H4)2Cp", "sum": "Rh(C2H4)2Cp(g) → Rh(s) + CCHCHCHC* + CCHCHC* + 4 H2(g)", "steps": [{"step": "Rh(C2H4)2Cp(g) → Rh(C2H4)2(Cp)*", "rev-vdW-DF2": [-1.41, 0.0, 3.7, 3.7, 3.7], "r²SCAN+rVV10": [-1.77, 0.0, 3.7, 3.7, 3.7], "optB88-vdW": [-1.38, 0.0, 3.7, 3.7, 3.7], "RPBE": [0.27, 0.27, -3.8, -3.2, -2.7]}, {"step": "Rh(C2H4)2(Cp)* → Rh(cyclo[CCHCHCHCH])(C2H4)2* + H*", "rev-vdW-DF2": [-1.73, 0.59, 7.9, 8.8, 9.4], "r²SCAN+rVV10": [-1.95, 0.61, 7.6, 8.6, 9.3], "optB88-vdW": [-1.64, 0.6, 7.7, 8.7, 9.3], "RPBE": [-0.91, 0.58, 8.0, 8.9, 9.5], "bonds_at_the_saddle": "C–H 1.56 Å", "log10_prefactor": 13.9}, {"step": "Rh(cyclo[CCHCHCHCH])(C2H4)2* → Rh(C2H4)2* + cyclo[CCHCHCHCH]*", "rev-vdW-DF2": [0.53, 0.53, 7.2, 8.2, 8.9], "r²SCAN+rVV10": [0.51, 0.61, 6.2, 7.4, 8.2], "optB88-vdW": [0.51, 0.51, 7.9, 8.8, 9.4], "RPBE": [0.4, 0.4, 8.7, 9.5, 10.0], "bonds_at_the_saddle": "Rh–C 2.85 Å", "log10_prefactor": 12.9}, {"step": "Rh(C2H4)2* → Rh(C2H4)* + C2H4*", "rev-vdW-DF2": [-0.11, 0.09, 11.3, 11.4, 11.5], "r²SCAN+rVV10": [-0.08, 0.11, 11.2, 11.4, 11.5], "optB88-vdW": [-0.11, 0.11, 11.2, 11.3, 11.4], "RPBE": [-0.23, 0.16, 10.7, 10.9, 11.1], "bonds_at_the_saddle": "Rh–C 2.60 Å", "log10_prefactor": 12.3}, {"step": "cyclo[CCHCHCHCH]* → CHCHCHCHC*", "rev-vdW-DF2": [-0.57, 0.85, 4.3, 5.8, 6.9], "r²SCAN+rVV10": [-0.67, 0.87, 4.1, 5.6, 6.7], "optB88-vdW": [-0.51, 0.9, 3.8, 5.4, 6.5], "RPBE": [-0.5, 0.89, 3.9, 5.4, 6.6], "bonds_at_the_saddle": "C–C 1.98 Å", "log10_prefactor": 13.3}, {"step": "CHCHCHCHC* → CCHCHCHC* + H*", "rev-vdW-DF2": [-0.23, 0.39, 10.6, 11.1, 11.6], "r²SCAN+rVV10": [-0.3, 0.35, 11.0, 11.5, 11.9], "optB88-vdW": [-0.21, 0.42, 10.2, 10.8, 11.3], "RPBE": [-0.27, 0.37, 10.8, 11.3, 11.7], "bonds_at_the_saddle": "C–H 1.50 Å", "log10_prefactor": 14.5}, {"step": "Rh(C2H4)* → Rh* + C2H4*", "rev-vdW-DF2": [0.35, 0.52, 6.8, 7.7, 8.4], "r²SCAN+rVV10": [0.32, 0.46, 7.4, 8.2, 8.8], "optB88-vdW": [0.35, 0.52, 6.7, 7.7, 8.3], "RPBE": [0.61, 0.83, 3.4, 4.9, 6.0], "bonds_at_the_saddle": "Rh–C 2.78 Å", "log10_prefactor": 12.3}, {"step": "C2H4* → CH2CH* + H*", "times": "2", "rev-vdW-DF2": [-0.07, 0.45, 9.0, 9.5, 9.9], "r²SCAN+rVV10": [-0.17, 0.44, 9.0, 9.6, 10.0], "optB88-vdW": [0.08, 0.56, 7.8, 8.6, 9.1], "RPBE": [0.13, 0.62, 7.2, 8.1, 8.7], "bonds_at_the_saddle": "C–H 1.61 Å", "log10_prefactor": 13.5}, {"step": "CH2CH* → C2H2* + H*", "times": "2", "rev-vdW-DF2": [-0.42, 0.22, 11.4, 11.7, 11.9], "r²SCAN+rVV10": [-0.46, 0.21, 11.4, 11.7, 11.9], "optB88-vdW": [-0.37, 0.27, 10.8, 11.2, 11.5], "RPBE": [-0.35, 0.28, 10.8, 11.1, 11.4], "bonds_at_the_saddle": "C–H 1.50 Å", "log10_prefactor": 13.6}, {"step": "C2H2* → 2 CH*", "rev-vdW-DF2": [-0.46, 0.68, 6.0, 7.1, 8.0], "r²SCAN+rVV10": [-0.57, 0.65, 6.3, 7.4, 8.2], "optB88-vdW": [-0.4, 0.73, 5.4, 6.7, 7.6], "RPBE": [-0.4, 0.72, 5.5, 6.8, 7.7], "bonds_at_the_saddle": "C–C 2.31 Å", "log10_prefactor": 13.1}, {"step": "C2H2* → CHC* + H*", "rev-vdW-DF2": [0.27, 0.97, 4.6, 6.2, 7.3], "r²SCAN+rVV10": [0.17, 0.93, 5.1, 6.6, 7.7], "optB88-vdW": [0.4, 1.09, 3.3, 5.1, 6.4], "RPBE": [0.39, 1.09, 3.3, 5.1, 6.4], "bonds_at_the_saddle": "C–H 1.61 Å", "log10_prefactor": 14.7}, {"step": "CH* → C* + H*", "rev-vdW-DF2": [0.28, 1.03, 3.5, 5.2, 6.4], "r²SCAN+rVV10": [0.17, 0.98, 3.9, 5.6, 6.8], "optB88-vdW": [0.35, 1.09, 2.8, 4.6, 5.9], "RPBE": [0.37, 1.1, 2.7, 4.5, 5.9], "bonds_at_the_saddle": "C–H 1.61 Å", "log10_prefactor": 14.2}, {"step": "CHC* + C* → CCHC*", "rev-vdW-DF2": [0.02, 1.15, 0.9, 3.1, 4.6], "r²SCAN+rVV10": [0.18, 1.31, -0.7, 1.7, 3.4], "optB88-vdW": [-0.04, 1.09, 1.6, 3.6, 5.0], "RPBE": [-0.07, 1.11, 1.4, 3.4, 4.9], "bonds_at_the_saddle": "C–C 2.15 Å", "log10_prefactor": 13.2}, {"step": "Rh* → Rh(s)", "reaction_energy_eV": {"rev-vdW-DF2": -1.55, "r²SCAN+rVV10": -1.62, "optB88-vdW": -1.47, "RPBE": -1.36}}, {"step": "CCHC* + H* → CHCHC*", "rev-vdW-DF2": [-0.23, 0.52, 7.6, 8.6, 9.3], "r²SCAN+rVV10": [-0.19, 0.57, 7.2, 8.2, 9.0], "optB88-vdW": [-0.32, 0.52, 7.6, 8.6, 9.3], "RPBE": [-0.29, 0.52, 7.6, 8.6, 9.3], "bonds_at_the_saddle": "C–H 1.63 Å", "log10_prefactor": 13.2}, {"step": "CHCHC* + CH* → CHCHCHC*", "rev-vdW-DF2": [0.0, 0.92, 3.0, 4.7, 5.9], "r²SCAN+rVV10": [0.09, 1.05, 1.6, 3.6, 5.0], "optB88-vdW": [0.0, 0.94, 2.7, 4.5, 5.7], "RPBE": [0.01, 0.95, 2.7, 4.5, 5.7], "bonds_at_the_saddle": "C–C 1.94 Å", "log10_prefactor": 12.8}, {"step": "CHCHCHC* → CCHCHC* + H*", "rev-vdW-DF2": [-0.25, 0.33, 10.8, 11.2, 11.5], "r²SCAN+rVV10": [-0.31, 0.3, 11.0, 11.4, 11.7], "optB88-vdW": [-0.21, 0.38, 10.2, 10.7, 11.1], "RPBE": [-0.23, 0.36, 10.4, 10.9, 11.3], "bonds_at_the_saddle": "C–H 1.57 Å", "log10_prefactor": 14.1}, {"step": "2 H* → H2*, with no saddle by assumption", "times": "4", "note": "Many starts of H2* fell apart as they relaxed on the learned potential PET-MAD, so the simulation lets it split and rejoin with no saddle, beside any path that has one. DFT didn't test that.", "reaction_energy_eV": {"rev-vdW-DF2": 0.57, "r²SCAN+rVV10": 0.62, "optB88-vdW": 0.53, "RPBE": 0.53}}, {"step": "H2* → H2(g)", "times": "4", "rev-vdW-DF2": [0.47, 0.47, 9.4, 10.2, 10.7], "r²SCAN+rVV10": [0.65, 0.65, 7.4, 8.6, 9.3], "optB88-vdW": [0.39, 0.39, 10.3, 10.9, 11.3], "RPBE": [0.22, 0.22, 12.0, 12.3, 12.6], "log10_prefactor": 14.3}]}, {"dose": "O2", "sum": "CCHCHCHC* + CCHCHC* + 9 O2(g) → 9 CO2(g) + 5/2 H2(g)", "steps": [{"step": "O2(g) → O2*", "times": "9", "rev-vdW-DF2": [-1.7, 0.0, 5.2, 5.1, 5.1], "r²SCAN+rVV10": [-1.71, 0.0, 5.2, 5.1, 5.1], "optB88-vdW": [-1.73, 0.0, 5.2, 5.1, 5.1], "RPBE": [-0.92, 0.0, 5.2, 5.1, 5.1]}, {"step": "O2* → 2 O*", "times": "9", "rev-vdW-DF2": [-2.72, 0.09, 12.3, 12.4, 12.5], "r²SCAN+rVV10": [-2.93, 0.15, 11.6, 11.9, 12.0], "optB88-vdW": [-2.72, 0.08, 12.4, 12.5, 12.6], "RPBE": [-2.58, 0.11, 12.0, 12.2, 12.3], "bonds_at_the_saddle": "O–O 1.65 Å", "log10_prefactor": 13.2}, {"step": "CCHCHCHC* + O* → CCHCHCHCO*", "rev-vdW-DF2": [0.28, 1.66, -4.6, -1.5, 0.6], "r²SCAN+rVV10": [0.32, 1.81, -6.2, -2.8, -0.5], "optB88-vdW": [0.32, 1.68, -4.8, -1.7, 0.5], "RPBE": [0.29, 1.7, -5.0, -1.9, 0.4], "bonds_at_the_saddle": "C–O 1.89 Å", "log10_prefactor": 13.1}, {"step": "CCHCHCHCO* → CHCHCHC* + CO*", "rev-vdW-DF2": [-0.66, 0.7, 6.7, 8.0, 8.8], "r²SCAN+rVV10": [-0.68, 0.77, 6.0, 7.3, 8.3], "optB88-vdW": [-0.6, 0.71, 6.6, 7.9, 8.8], "RPBE": [-0.77, 0.53, 8.6, 9.5, 10.1], "bonds_at_the_saddle": "C–C 1.82 Å", "log10_prefactor": 14.1}, {"step": "CHCHCHC* → CCHCHC* + H*", "values": "as above"}, {"step": "CCHCHC* + O* → CCHCHCO*", "times": "2", "rev-vdW-DF2": [0.0, 1.73, -4.7, -1.5, 0.8], "r²SCAN+rVV10": [0.07, 1.94, -6.9, -3.3, -0.8], "optB88-vdW": [-0.02, 1.65, -3.8, -0.8, 1.4], "RPBE": [-0.1, 1.61, -3.4, -0.4, 1.7], "bonds_at_the_saddle": "C–O 1.89 Å", "log10_prefactor": 13.8}, {"step": "CCHCHCO* → CHCHC* + CO*", "times": "2", "rev-vdW-DF2": [-0.43, 0.87, 4.9, 6.5, 7.6], "r²SCAN+rVV10": [-0.47, 0.92, 4.3, 6.0, 7.2], "optB88-vdW": [-0.42, 0.87, 4.9, 6.5, 7.6], "RPBE": [-0.56, 0.68, 6.9, 8.1, 9.0], "bonds_at_the_saddle": "C–C 1.80 Å", "log10_prefactor": 14.1}, {"step": "CHCHC* → CCHC* + H*", "times": "2", "rev-vdW-DF2": [0.23, 0.75, 6.4, 7.6, 8.4], "r²SCAN+rVV10": [0.19, 0.75, 6.4, 7.6, 8.4], "optB88-vdW": [0.32, 0.84, 5.5, 6.8, 7.8], "RPBE": [0.29, 0.81, 5.8, 7.1, 8.0], "bonds_at_the_saddle": "C–H 1.63 Å", "log10_prefactor": 14.2}, {"step": "CCHC* → CHC* + C*", "times": "2", "rev-vdW-DF2": [-0.02, 1.13, 2.1, 4.2, 5.6], "r²SCAN+rVV10": [-0.18, 1.13, 2.2, 4.2, 5.6], "optB88-vdW": [0.04, 1.13, 2.2, 4.2, 5.6], "RPBE": [0.07, 1.18, 1.6, 3.7, 5.2], "bonds_at_the_saddle": "C–C 2.15 Å", "log10_prefactor": 14.1}, {"step": "CHC* → CH* + C*", "times": "2", "rev-vdW-DF2": [-0.45, 0.87, 3.6, 5.2, 6.3], "r²SCAN+rVV10": [-0.57, 0.85, 3.9, 5.4, 6.5], "optB88-vdW": [-0.45, 0.86, 3.7, 5.2, 6.3], "RPBE": [-0.42, 0.87, 3.6, 5.1, 6.3], "bonds_at_the_saddle": "C–C 2.29 Å", "log10_prefactor": 12.8}, {"step": "CH* + O* → HCO*", "times": "2", "rev-vdW-DF2": [0.4, 1.68, -4.6, -1.5, 0.7], "r²SCAN+rVV10": [0.52, 1.84, -6.3, -2.9, -0.4], "optB88-vdW": [0.36, 1.69, -4.6, -1.5, 0.7], "RPBE": [0.28, 1.66, -4.4, -1.3, 0.9], "bonds_at_the_saddle": "C–O 1.81 Å", "log10_prefactor": 13.3}, {"step": "HCO* → CO* + H*", "times": "2", "rev-vdW-DF2": [-1.08, 0.34, 10.3, 10.8, 11.2], "r²SCAN+rVV10": [-1.15, 0.31, 10.7, 11.2, 11.5], "optB88-vdW": [-1.01, 0.39, 9.8, 10.4, 10.9], "RPBE": [-1.15, 0.35, 10.2, 10.8, 11.2], "bonds_at_the_saddle": "C–H 1.19 Å", "log10_prefactor": 13.9}, {"step": "C* + O* → CO*", "times": "4", "rev-vdW-DF2": [-0.96, 1.84, -6.1, -2.7, -0.3], "r²SCAN+rVV10": [-0.79, 2.03, -8.2, -4.4, -1.8], "optB88-vdW": [-1.0, 1.84, -6.1, -2.7, -0.3], "RPBE": [-1.24, 1.8, -5.7, -2.4, 0.0], "bonds_at_the_saddle": "C–O 1.86 Å", "log10_prefactor": 13.5}, {"step": "CO* + O* → CO2*", "times": "9", "rev-vdW-DF2": [0.95, 1.43, -2.1, 0.6, 2.5], "r²SCAN+rVV10": [1.12, 1.54, -3.2, -0.3, 1.7], "optB88-vdW": [0.86, 1.39, -1.6, 1.0, 2.9], "RPBE": [0.38, 1.36, -1.2, 1.3, 3.1], "bonds_at_the_saddle": "O–C 1.78 Å", "log10_prefactor": 13.2}, {"step": "CO2* → CO2(g)", "times": "9", "rev-vdW-DF2": [0.17, 0.17, 12.3, 12.4, 12.5], "r²SCAN+rVV10": [0.27, 0.27, 11.3, 11.6, 11.8], "optB88-vdW": [0.23, 0.23, 11.7, 11.9, 12.1], "RPBE": [-0.11, 0.0, 13.0, 13.1, 13.1], "log10_prefactor": 14.0}, {"step": "2 H* → H2*, with no saddle by assumption", "times": "5/2", "values": "as above"}, {"step": "H2* → H2(g)", "times": "5/2", "values": "as above"}]}]}, "competing_reactions": {"fastest_steps_of_each_reactant_and_ligand": {"Rh(C2H4)2(Cp)*": [{"step": "Rh(C2H4)2(Cp)* + O* → Rh(C2H4)2* + cyclo[CH(O)CHCHCHCH]*", "note": "Its top isn't a converged saddle, but is held where a learned potential's was.", "rev-vdW-DF2": [-0.9, 0.63, 8.4, 9.2, 9.8], "r²SCAN+rVV10": [-1.0, 0.47, 10.1, 10.6, 11.0], "optB88-vdW": [-0.9, 0.81, 6.4, 7.6, 8.4], "RPBE": [-0.31, 1.56, -1.5, 1.0, 2.8], "log10_prefactor": 14.7}, {"step": "Rh(C2H4)2(Cp)* → Rh(C2H4)2* + (Cp)*", "note": "Its top isn't a converged saddle, but is held where a learned potential's was.", "rev-vdW-DF2": [-1.89, 0.54, 8.0, 8.9, 9.6], "r²SCAN+rVV10": [-2.1, 0.61, 7.2, 8.3, 9.0], "optB88-vdW": [-1.87, 0.51, 8.3, 9.2, 9.8], "RPBE": [-1.26, 0.46, 8.8, 9.6, 10.2], "log10_prefactor": 13.7}, {"step": "Rh(C2H4)2(Cp)* → Rh(cyclo[CCHCHCHCH])(C2H4)2* + H*", "values": "as above"}, {"step": "Rh(C2H4)2(Cp)* → Rh(C2H4)2Cp(g)", "rev-vdW-DF2": [1.41, 1.41, 2.7, 5.2, 6.9], "r²SCAN+rVV10": [1.77, 1.77, -1.2, 2.0, 4.2], "optB88-vdW": [1.38, 1.38, 3.0, 5.5, 7.2], "RPBE": [-0.27, 0.0, 13.0, 13.1, 13.1], "log10_prefactor": 17.6}], "O2*": [{"step": "O2* → 2 O*", "values": "as above"}, {"step": "O2* → O2(g)", "rev-vdW-DF2": [1.7, 1.7, -1.0, 2.1, 4.2], "r²SCAN+rVV10": [1.71, 1.71, -1.1, 2.0, 4.1], "optB88-vdW": [1.73, 1.73, -1.3, 1.8, 3.9], "RPBE": [0.92, 0.92, 7.3, 8.9, 10.0], "log10_prefactor": 17.0}], "CH3OH*": [{"step": "CH3OH* → CH3OH(g)", "rev-vdW-DF2": [0.66, 0.66, 9.6, 10.7, 11.4], "r²SCAN+rVV10": [0.82, 0.82, 7.9, 9.2, 10.1], "optB88-vdW": [0.7, 0.7, 9.2, 10.3, 11.1], "RPBE": [0.03, 0.03, 13.0, 13.1, 13.1], "log10_prefactor": 16.5}, {"step": "CH3OH* → CH2OH* + H*", "rev-vdW-DF2": [-0.13, 0.68, 6.4, 7.4, 8.1], "r²SCAN+rVV10": [-0.22, 0.65, 6.8, 7.7, 8.4], "optB88-vdW": [-0.04, 0.79, 5.2, 6.4, 7.3], "RPBE": [0.12, 0.89, 4.1, 5.5, 6.5], "bonds_at_the_saddle": "C–H 1.47 Å", "log10_prefactor": 13.4}, {"step": "CH3OH* → CH3O* + H*", "rev-vdW-DF2": [-0.2, 0.81, 6.1, 7.2, 8.0], "r²SCAN+rVV10": [-0.3, 0.86, 5.6, 6.8, 7.7], "optB88-vdW": [-0.15, 0.85, 5.7, 6.9, 7.8], "RPBE": [0.04, 0.93, 4.8, 6.1, 7.1], "bonds_at_the_saddle": "O–H 1.56 Å", "log10_prefactor": 14.3}], "C2H4*": [{"step": "C2H4* → CH2CH* + H*", "values": "as above"}, {"step": "C2H4* → C2H4(g)", "rev-vdW-DF2": [1.26, 1.26, 3.3, 5.4, 6.9], "r²SCAN+rVV10": [1.49, 1.49, 0.7, 3.3, 5.1], "optB88-vdW": [1.23, 1.23, 3.6, 5.7, 7.2], "RPBE": [0.51, 0.51, 11.2, 12.0, 12.5], "log10_prefactor": 16.5}, {"step": "C2H4* → 2 CH2*", "rev-vdW-DF2": [0.23, 1.23, 0.4, 2.6, 4.1], "r²SCAN+rVV10": [0.11, 1.25, 0.2, 2.4, 3.9], "optB88-vdW": [0.42, 1.32, -0.6, 1.7, 3.4], "RPBE": [0.47, 1.39, -1.3, 1.1, 2.8], "bonds_at_the_saddle": "C–C 1.97 Å", "log10_prefactor": 13.4}], "(Cp)*": [{"step": "(Cp)* → cyclo[CCHCHCHCH]* + H*", "rev-vdW-DF2": [0.69, 1.13, 2.8, 4.7, 6.0], "r²SCAN+rVV10": [0.66, 1.16, 2.6, 4.5, 5.9], "optB88-vdW": [0.74, 1.19, 2.3, 4.2, 5.6], "RPBE": [0.74, 1.19, 2.3, 4.2, 5.6], "bonds_at_the_saddle": "C–H 1.71 Å", "log10_prefactor": 14.7}, {"step": "(Cp)* → CHCHCHCHCH*", "rev-vdW-DF2": [0.36, 1.14, 1.6, 3.6, 5.0], "r²SCAN+rVV10": [0.31, 1.17, 1.3, 3.3, 4.8], "optB88-vdW": [0.44, 1.2, 0.9, 3.0, 4.5], "RPBE": [0.47, 1.23, 0.6, 2.8, 4.3], "bonds_at_the_saddle": "C–C 1.99 Å", "log10_prefactor": 13.6}, {"step": "(Cp)* + O* → cyclo[CCHCHCHCH]* + OH*", "rev-vdW-DF2": [0.98, 1.73, -3.6, -0.7, 1.5], "r²SCAN+rVV10": [0.95, 1.82, -4.6, -1.4, 0.8], "optB88-vdW": [1.0, 1.76, -4.0, -0.9, 1.2], "RPBE": [1.04, 1.77, -4.0, -1.0, 1.2], "bonds_at_the_saddle": "C–H 1.57 Å, H–O 1.13 Å", "log10_prefactor": 14.6}]}, "the_precursor_alone": {"about": "One dose and purge of the precursor on the clean face at 400 °C, in rev-vdW-DF2's simulation.", "gases_given_off_less_taken_up_per_nm2": {"H2(g)": 6.1, "C2H4(g)": 2.4, "Rh(C2H4)2Cp(g)": -2.3}, "left_on_each_nm2": {"CCHCHC*": 3.1, "CCHCHCHC*": 0.63, "C*": 0.25}, "one_of_its_routes": "Rh(C2H4)2Cp(g) → Rh(s) + CCHCHCHC* + 2 C2H4(g) + H2(g)", "steps": [{"step": "Rh(C2H4)2Cp(g) → Rh(C2H4)2(Cp)*", "values": "as above"}, {"step": "Rh(C2H4)2(Cp)* → Rh(cyclo[CCHCHCHCH])(C2H4)2* + H*", "values": "as above"}, {"step": "Rh(cyclo[CCHCHCHCH])(C2H4)2* → Rh(C2H4)2* + cyclo[CCHCHCHCH]*", "values": "as above"}, {"step": "Rh(C2H4)2* → Rh(C2H4)* + C2H4*", "values": "as above"}, {"step": "cyclo[CCHCHCHCH]* → CHCHCHCHC*", "values": "as above"}, {"step": "CHCHCHCHC* → CCHCHCHC* + H*", "values": "as above"}, {"step": "Rh(C2H4)* → Rh* + C2H4*", "values": "as above"}, {"step": "C2H4* → C2H4(g)", "times": "2", "values": "as above"}, {"step": "2 H* → H2*, with no saddle by assumption", "values": "as above"}, {"step": "H2* → H2(g)", "values": "as above"}, {"step": "Rh* → Rh(s)", "values": "as above"}]}, "by_thermodynamics": {"about": "Each reactant's most favourable overall reaction by itself or with the film, whatever its rate, among the calculated solids and this network's gases, by rev-vdW-DF2's free energy at 300 °C.", "Rh(C2H4)2Cp": {"reaction": "Rh(C2H4)2Cp(g) → Rh(s) + 23/4 C(s) + 13/4 CH4(g)", "electronic energy, and free energy at 200, 300 and 400 °C with each gas at 1 bar, in eV": {"rev-vdW-DF2": [-4.73, -6.01, -6.25, -6.48], "r²SCAN+rVV10": [-4.85, -6.12, -6.36, -6.59], "optB88-vdW": [-4.82, -6.1, -6.34, -6.57], "RPBE": [-3.99, -5.27, -5.51, -5.74]}, "agreement": "The functionals agree on the sign at 300 °C, where they differ by up to 0.85 eV, or 14% of its mean size."}, "O2": {"reaction": "Rh(s) + O2(g) → RhO2(s)", "electronic energy, and free energy at 200, 300 and 400 °C with each gas at 1 bar, in eV": {"rev-vdW-DF2": [-2.83, -1.84, -1.65, -1.45], "r²SCAN+rVV10": [-3.03, -2.04, -1.85, -1.66], "optB88-vdW": [-3.05, -2.07, -1.87, -1.68], "RPBE": [-1.83, -0.85, -0.65, -0.46]}, "agreement": "The functionals agree on the sign at 300 °C, where they differ by up to 1.22 eV, or 81% of its mean size."}, "CH3OH": {"reaction": "CH3OH(g) → 1/4 CO2(g) + 3/4 CH4(g) + 1/2 H2O(g)", "electronic energy, and free energy at 200, 300 and 400 °C with each gas at 1 bar, in eV": {"rev-vdW-DF2": [-0.68, -0.99, -1.04, -1.09], "r²SCAN+rVV10": [-0.7, -1.01, -1.06, -1.11], "optB88-vdW": [-0.68, -0.99, -1.04, -1.1], "RPBE": [-0.78, -1.09, -1.15, -1.2]}, "agreement": "The functionals agree on the sign at 300 °C, where they differ by up to 0.11 eV, or 10% of its mean size."}}, "decomposition_in_the_gas": {"method": "Single points in Gaussian bases in our DFT code, on PBE0-D3(BJ) structures, for the single steps that a search with the learned potential OrbMol-v2 found likeliest. Saddles have transition-state theory's rates, and bonds that break without one a ceiling, from rejoining at every collision. The rates are for 10 Pa of the vapour in 100 Pa of N2, and are forward ones alone, so less is lost where the products rejoin. Surfaces, chains and routes of several steps aren't counted, and can be far faster. Against 5 measured rates of silanes' and aluminium alkyls' eliminations at high pressure, the rates were off by a mean factor of 18.1 in ωB97M-V, 19.8 in PBE0-D3(BJ) and 86.0 in r²SCAN-D4. As free-energy barriers, in ωB97M-V, 8 differences between them of over 0.2 eV (0.68 on average) were 29% off, and 100% had the right sign. So ωB97M-V missed our pass mark (tenfold, with differences under 50% off and 85% right in sign). No transition metal's rate was checked, nor the slowing at low pressure. These rates aren't in the simulation.", "Rh(C2H4)2Cp": {"fastest_at_400_°C": "Rh(C2H4)2Cp → Rh(C2H4)Cp + C2H4", "log10 of a ceiling on the calculated channels' forward rate per second at 200, 300 and 400 °C": {"ωB97M-V": [0.8, 3.8, 5.6], "PBE0-D3(BJ)": [-0.7, 2.6, 4.8], "r²SCAN-D4": [-1.7, 1.7, 4.1], "ωB97M(2)": [-1.8, 1.7, 4.1], "CCSD(T)": [-0.9, 2.4, 4.7]}}, "O2": {"fastest_at_400_°C": "O2 → 2 O", "log10 of a ceiling on the calculated channels' forward rate per second at 200, 300 and 400 °C": {"ωB97M-V": [-48.3, -38.7, -32.0], "PBE0-D3(BJ)": [-49.1, -39.4, -32.5], "r²SCAN-D4": [-51.4, -41.2, -34.1], "ωB97M(2)": [-47.9, -38.4, -31.7], "CCSD(T)": [-45.8, -36.6, -30.2]}}, "CH3OH": {"fastest_at_400_°C": "CH3OH → CH3 + OH", "log10 of a ceiling on the calculated channels' forward rate per second at 200, 300 and 400 °C": {"ωB97M-V": [-27.2, -20.1, -15.0], "PBE0-D3(BJ)": [-26.3, -19.3, -14.4], "r²SCAN-D4": [-24.5, -17.9, -13.2], "ωB97M(2)": [-27.5, -20.3, -15.2], "CCSD(T)": [-26.8, -19.7, -14.8]}}}}, "simulated_growth": {"about": "Simulated every 25 °C. Growth is the metal's atoms a nm² in the last cycle, and counts from 0.15. It's unlimited, as in chemical vapour deposition, if it's over 30 or if a dose of the precursor by itself still deposits over a quarter as much after 200 to 1,900 s of it, on the shared steps, which lack any traps or routes that this cycle's add. That deposit may then still be changing, by tenfold or more. What one reactant deposits otherwise is named at about that share, and etching is a net loss of the metal. Such rates assume an endless supply of gas. Self-limited growth needn't be saturated, since the cycle may clear the residues that stop a reactant by itself. A window is where growth is self-limited, the metal's share of the deposit is within 9 at.% of the film's, the precursor doesn't go on depositing with its residues, and no foreign solid is named. One is named only if it's favoured at the end of every dose (in unlimited growth, of the precursor's), among the elements and the incomplete set of compounds, nearly all binary, that were calculated. The face also has to hold over one atom a nm² of each of its foreign elements, even if only in whole ligands, so a solid may be favoured within a window too. Of several, the one that gains most for each of its atoms is named, though another may be more stable. All four functionals put every checked deposition from a halide, a carbonyl or RuO4 too far uphill, by about half of its enthalpy's mean size, so a lack of growth, or etching, may be false even where they agree.", "doubt": "Its outcome depends on steps whose tops weren't found. The precursor's carbon has no sink in the model's main runs, so any that stays shuts the face, and limits the growth by assumption. A lack of deposition by the precursor alone, or a window's upper end, is therefore no sign that it's stable. In the other limit, if its carbon can also become graphite with no barrier, which may be too easy, the precursor alone first goes on depositing at 350 °C in rev-vdW-DF2. Only bare C atoms and chains become graphite, so any other fragments can jam the face, and delay that by over 100 K. RhO2 leaves as fast as its vapour pressure in the model allows at 350 to 400 °C in RPBE. That rate is an upper bound, and the pressure can be several powers of ten off, so any etching, onset or end of growth there is unsure. Up to 400 °C the film is etched as RhO2 in only some functionals (375 to 400 °C in RPBE), so that may be their error. At 375 °C that gas's vapour pressure is about 1e-17 Pa in rev-vdW-DF2, 1e-23 Pa in r²SCAN+rVV10, 1e-18 Pa in optB88-vdW and 1e-5 Pa in RPBE.", "rev-vdW-DF2": {"outcomes": {"50 to 75 °C": "no growth of Rh, with solid C favoured", "100 °C": "self-limited growth, with solid C favoured", "125 to 650 °C": "self-limited growth"}, "°C": [100, 150, 200, 250, 300, 350, 400], "Rh in a cycle": [0.25, 0.17, 0.87, 2.8, 2.4, 2.1, 2.2], "Rh from the precursor alone, with no sink for its carbon": [0.012, 0, 0, 0, 0, 0.0053, 0], "Rh from the precursor alone, if its residues can form solids, and its carbon graphite, with no barrier": [0.028, 0, 0, 0, 0, 0.2, 3.4], "C left in broken ligands by its first dose": [7.7, 14, 15, 16, 16, 16, 16], "at_75_°C_where_the_cycles_give_no_growth": {"left_on_each_nm2": {"O*": 8.0, "CHCHC*": 2.1, "CCHC*": 1.3, "CCHCHC*": 1.0}, "most_limiting_step": "None was found within a few cycles, but making CHCHC* → CHC* + CH* ten times faster both ways helps later. Over the last 20 of 200 more cycles the mean growth is 0.093 with that haste, and 0.042 without. No other step was followed so long."}}, "r²SCAN+rVV10": {"outcomes": {"50 to 125 °C": "no growth of Rh, with solid C favoured", "150 to 200 °C": "self-limited growth, with solid C favoured", "225 to 650 °C": "self-limited growth"}, "°C": [100, 150, 200, 250, 300, 350, 400], "Rh in a cycle": [0, 0.27, 0.84, 2.3, 2.6, 2.3, 2.1], "Rh from the precursor alone, with no sink for its carbon": [0, 0.01, 0, 0, 0, 0, 0], "Rh from the precursor alone, if its residues can form solids, and its carbon graphite, with no barrier": [0, 0.0099, 0.0068, 0, 0, 0.01, 3.1], "earlier_cycles_that_did_grow_where_the_last_doesn't,_if_ten_or_more": {"50 °C": 12}, "C left in broken ligands by its first dose": [8.4, 13, 15, 16, 16, 16, 16], "at_125_°C_where_the_cycles_give_no_growth": {"left_on_each_nm2": {"O*": 7.8, "CCHCHC*": 4.2, "H*": 2.6, "CO*": 0.42}, "most_limiting_step": "CCHCHC* + O* → CCHCHCO*, in the dose and purge of O2. Its barrier on the bare face is 1.94 eV. Made ten times faster both ways, it raises the growth a few cycles later from 0.03 to 0.15, the most of 39 tried that pile up no residue. Over the last 20 of 200 more cycles the mean growth is 0.17 with that haste, and 0.03 without."}}, "optB88-vdW": {"outcomes": {"50 to 75 °C": "no growth of Rh, with solid C favoured", "100 °C": "self-limited growth, with solid C favoured", "125 to 650 °C": "self-limited growth"}, "°C": [100, 150, 200, 250, 300, 350, 400], "Rh in a cycle": [0.61, 0.62, 2.0, 2.7, 2.3, 2.2, 2.3], "Rh from the precursor alone, with no sink for its carbon": [0, 0, 0, 0, 0, 0.0054, 0], "Rh from the precursor alone, if its residues can form solids, and its carbon graphite, with no barrier": [0.0055, 0, 0, 0, 0, 0.11, 3.2], "still_changing_in_the_last_cycle": "75 °C", "C left in broken ligands by its first dose": [5.1, 13, 15, 16, 16, 16, 16], "at_75_°C_where_the_cycles_give_no_growth": {"left_on_each_nm2": {"O*": 11, "CCHC*": 4.3, "CH3CO*": 0.81, "CHCHC*": 0.29}, "most_limiting_step": "The face is still slowly filling with C, of which the doses remove less than they bring."}}, "RPBE": {"outcomes": {"50 to 300 °C": "no growth of Rh, with solid RhO2 favoured", "325 to 350 °C": "no growth of Rh", "375 to 650 °C": "etching"}, "°C": [100, 150, 200, 250, 300, 350, 400], "Rh in a cycle": [0, 0, 0, 0, 0, -0.074, -1.5], "Rh from the precursor alone, with no sink for its carbon": [0, 0, 0, 0, 0, 0, 0], "Rh from the precursor alone, if its residues can form solids, and its carbon graphite, with no barrier": [0, 0, 0, 0, 0, 0, 0], "C left in broken ligands by its first dose": [0, 0, 0, 0, 0, 0, 0], "at_350_°C_where_the_cycles_give_no_growth": {"left_on_each_nm2": {"O*": 8.0}}}, "rev-vdW-DF2, if every adsorbate crowds every other": {"50 to 75 °C": "no growth of Rh, with solid RhO2 favoured", "100 to 300 °C": "no growth of Rh, with solid C favoured", "325 to 375 °C": "self-limited growth, with solid C favoured", "400 to 650 °C": "self-limited growth"}}, "one_simulated_cycle": {"about": "Cycle 3 of rev-vdW-DF2's simulation at 275 °C, on each nm². Only the largest amounts are given.", "doses": [{"dose": "Rh(C2H4)2Cp", "gases_given_off_less_taken_up": {"CO(g)": 5.5, "H2(g)": 4.3, "C2H4(g)": 4.1, "Rh(C2H4)2Cp(g)": -2.6}, "left_after_its_purge": {"CCHCHCHC*": 2.6, "CCHCHC*": 0.56}}, {"dose": "O2", "gases_given_off_less_taken_up": {"O2(g)": -24, "CO2(g)": 15, "H2O(g)": 3.5, "H2(g)": 0.96}, "left_after_its_purge": {"O*": 13}}, {"dose": "CH3OH", "gases_given_off_less_taken_up": {"H2(g)": 68, "CH3OH(g)": -36, "CO(g)": 22, "CO2(g)": 8.3, "H2O(g)": 5.0, "HCHO(g)": 0.022}, "left_after_its_purge": {"CO*": 5.5}}]}, "simulated_window_up_to_400_°C": {"rev-vdW-DF2": "125 to 400 °C", "r²SCAN+rVV10": "225 to 400 °C", "optB88-vdW": "125 to 400 °C", "RPBE": "none", "agreement": "The functionals disagree on whether there is one.", "rev-vdW-DF2, if every adsorbate crowds every other": "400 °C", "rev-vdW-DF2, if the steps whose tops weren't found have no barrier": "150 to 400 °C", "what the precursor's own deposition leaves of each window if its carbon can also become graphite with no barrier": {"rev-vdW-DF2": "125 to 350 °C", "r²SCAN+rVV10": "225 to 375 °C", "optB88-vdW": "125 to 350 °C"}, "caveat": "Within rev-vdW-DF2's window, a long dose of the precursor by itself favours solid C. It might go on decomposing on that solid, which the model can't show, so a real window may end far lower.", "solids_within_a_cycle": "At 275 °C rev-vdW-DF2 favours solid C after Rh(C2H4)2Cp, by 0.77 eV an atom; and RhO2 after O2, by 0.39 eV an atom; and C after CH3OH, by 0.21 eV an atom. The model keeps such atoms on top, for another dose to remove, so a real film may be less pure, or that solid.", "self-limited growth, without the window's other conditions": {"rev-vdW-DF2": "100 to 400 °C", "r²SCAN+rVV10": "150 to 400 °C", "optB88-vdW": "100 to 400 °C", "RPBE": "none"}}}